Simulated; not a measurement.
{"formula": "C16H28Co2N2O22P4", "space_group": "P-1", "property": "Bader charges", "method": {"name": "r²SCAN+rVV10, with Bader's analysis of the density", "program": "our DFT code", "known_error": "In our tests on over 100 crystals, our DFT code's and VASP's mean charges of an element differed by 0.01 e in the median, and by about 0.3 e at most, in perchlorates, where our DFT code's match a calculation with all the electrons."}, "notes": ["Sites are numbered by element in the order of the structure's list, and are given only where an element's atoms differ by 0.05 e or more.", "A Bader charge is not an oxidation state: in a salt it's usually smaller, and in an alloy it also counts how the atoms share the space.", "Our own script averages the atoms' charges, and gives any maximum of the density on a bond between two like atoms of a non-metal or metalloid to those atoms.", "The remaining notes are on the crystal's structure and ground state.", "Without a U, the gap in r²SCAN+rVV10 of a compound with moments on an open d shell can be several times too narrow.", "r²SCAN+rVV10 can choose the wrong magnetic order, or give one to a crystal that really has none."], "structure": {"cell": {"a": 7.074, "b": 9.157, "c": 11.841, "alpha": 92.11, "beta": 109.42, "gamma": 109.62}, "sites": [["N", "2i", 0.0305, 0.3935, 0.1381], ["H", "2i", 0.0095, 0.987, 0.1573], ["H", "2i", -0.0112, 0.5178, 0.3913], ["H", "2i", 0.0172, 0.4473, 0.2119], ["H", "2i", 0.2044, 0.6446, 0.6796], ["H", "2i", 0.2708, 0.1157, 0.9175], ["H", "2i", 0.2421, 0.9307, 0.0698], ["H", "2i", 0.2718, 0.7747, 0.9006], ["H", "2i", 0.281, 0.0348, 0.4579], ["H", "2i", 0.3008, 0.3997, 0.7205], ["H", "2i", 0.3376, 0.5549, 0.1781], ["H", "2i", 0.4023, 0.4052, 0.0227], ["H", "2i", 0.4691, 0.881, 0.7404], ["H", "2i", 0.4095, 0.8193, 0.2496], ["H", "2i", 0.4419, 0.2456, 0.2823], ["Co", "2i", 0.1015, 0.2733, 0.4563], ["C", "2i", 0.0824, 0.2267, 0.9615], ["C", "2i", 0.1171, 0.1298, 0.8713], ["C", "2i", 0.11, 0.8241, 0.0169], ["C", "2i", 0.1306, 0.1983, 0.756], ["C", "2i", 0.1316, 0.7398, 0.9263], ["C", "2i", 0.2172, 0.4475, 0.1199], ["C", "2i", 0.2477, 0.3648, 0.0327], ["C", "2i", 0.5012, 0.5344, 0.5604], ["P", "2i", 0.1336, 0.8016, 0.3446], ["P", "2i", 0.2297, 0.075, 0.6807], ["O", "2i", 0.047, 0.5866, 0.6528], ["O", "2i", 0.0944, 0.7228, 0.4496], ["O", "2i", 0.0963, 0.9061, 0.6765], ["O", "2i", 0.2186, 0.7205, 0.2713], ["O", "2i", 0.2369, 0.1291, 0.5621], ["O", "2i", 0.2817, 0.3568, 0.7922], ["O", "2i", 0.2914, 0.9786, 0.3876], ["O", "2i", 0.3407, 0.4641, 0.588], ["O", "2i", 0.3389, 0.3459, 0.3782], ["O", "2i", 0.4647, 0.1063, 0.7718], ["O", "2i", 0.4726, 0.7798, 0.7597]], "relaxed_in": "r²SCAN+rVV10", "starting_structure": "a measured one from the Crystallography Open Database"}, "values": {"mean_charges_e": {"N": -1.36, "H": 0.4, "Co": 1.46, "C": 0.28, "P": 3.62, "O": -1.38}, "charges_of_unlike_sites_e": {"H1": 0.06, "H2": 0.64, "H3": 0.55, "H4": 0.64, "H5": 0.05, "H6": 0.11, "H7": 0.14, "H8": 0.67, "H9": 0.63, "H10": 0.16, "H11": 0.1, "H12": 0.61, "H13": 0.67, "H14": 0.62, "C1": 0.02, "C2": 0.02, "C3": 0.03, "C4": -0.61, "C5": 0.49, "C6": 0.49, "C7": 0.04, "C8": 1.74, "O1": -1.25, "O2": -1.52, "O3": -1.52, "O4": -1.52, "O5": -1.53, "O6": -1.16, "O7": -1.46, "O8": -1.26, "O9": -1.24, "O10": -1.49, "O11": -1.23}, "mean_basin_volumes_Å3": {"N": 13.3, "H": 3.6, "Co": 9.1, "C": 9.1, "P": 3.5, "O": 16.3}}, "ground_state": {"method": "r²SCAN+rVV10", "program": "our DFT code", "energy_above_hull_meV_per_atom": 158, "magnetic_order": "antiferromagnetic"}, "notes_on_the_results": {"notes": ["The remaining notes are on the crystal's structure and ground state.", "Its volume ends 5% smaller than in the measured structure from which it began. The calculation leaves out thermal and zero-point expansion."]}, "run_times": {"this_property": ["Our DFT code, r²SCAN+rVV10 single point with Bader charges (74 atoms, 72 k-points, spin-polarised): 9.0 min on 16 vCPUs (AMD EPYC)."]}}